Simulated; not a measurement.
{"formula": "CuMg2GaS4", "space_group": "I-42m", "property": "point defect", "of": {"defect": "Cu vacancy"}, "method": {"name": "r²SCAN supercell at one k-point, searched from several starting structures in PBEsol, corrected for its size, and set against HSE06's band edges", "program": "VASP 6.6.1, with our DFT code for the band edges and the permittivity, and pydefect 0.10.1 for the correction", "known_error": "This sort of defect wasn't checked systematically, but donors' levels deeper than 0.1 eV were 0.4 eV from measured ones on average, and anion vacancies' 0.6 eV, and localised holes were up to 0.8 eV too deep; formation energies were 0.5 eV off for Schottky and Frenkel pairs, nearly all in halides, and a like calculation of neutral oxygen vacancies was 0.8 eV off."}, "notes": ["Charges from +1 to −1 were calculated, in a supercell of 48 atoms whose images lie 10.3 Å apart. There, at one mean-value k-point, away from Γ, VASP relaxed seven defect structures with PBEsol, and then, with r²SCAN, the best at each charge that the defect held. A relaxation stops, often at its first step in the second functional, once it is predicted to gain under 4 meV more in the first or 8 meV in the second, and that gain is counted. One that runs out of steps may have up to 50 meV left. The size correction (after Kumagai and Oba) uses a static permittivity of 7.5 to 7.7 by axis.", "The remaining notes are on the crystal's structure and ground state.", "r²SCAN puts Cu's and Ag's filled d levels too high, so such a compound's gap is typically 0.6 to 1.1 eV too narrow, and can close."], "caution": "Some of these results are doubtful; see the notes after them.", "structure": {"cell": {"a": 5.494, "c": 10.919}, "sites": [["Cu", "2a", 0, 0, 0], ["Mg", "4d", 0, 0.5, 0.25], ["Ga", "2b", 0, 0, 0.5], ["S", "8i", 0.2464, 0.2464, 0.384]], "relaxed_in": "r²SCAN", "starting_structure": "a calculated one, made by putting other elements into a structure from the Materials Project or the Crystallography Open Database and relaxing it with the learned potential PET-OMat"}, "values": {"host_band_gap_eV": 2.96, "stable_charges": [0, -1], "further_charges_may_be_stable": true, "transition_levels": [{"charges": "0/-1", "above_valence_band_eV": 0.55, "below_conduction_band_eV": 2.41, "kind": "hole localised at the defect"}], "formation_energy_with_fermi_level_at_valence_band_top_eV": {"0": 0.87, "-1": 1.42}, "formation_energy_with_fermi_level_in_mid_gap_eV": -0.06, "growth_for_these_energies": {"favours_the_defect": "most", "chemical_potentials_from_elements_at_0_K_eV": {"Cu": -0.73}, "in_equilibrium_with": ["the phases into which the crystal would decompose, in its place", "elemental S", "solid MgS from the Materials Project", "solid CuGaS₂ from the Materials Project", "solid MgGa₂S₄ from the Materials Project"]}, "opposite_growth": {"chemical_potentials_from_elements_at_0_K_eV": {"Cu": 0.0}, "in_equilibrium_with": ["the phases into which the crystal would decompose, in its place", "elemental Cu"], "adds_to_formation_energy_eV": 0.74}, "unpaired_electrons": {"0": 1, "-1": 0}, "capture_of_a_carrier": {"charge_before": 0, "captures": "electron", "zero_phonon_line_eV": 2.41, "relaxation_energy_eV": 0.23, "mean_phonon_energy_meV": 35, "huang_rhys_factor": 6.6, "classical_barrier_to_nonradiative_capture_eV": 5.15, "emission_peak_if_radiative_eV": 2.18, "emission_width_at_300_K_eV": 0.28}}, "ground_state": {"method": "r²SCAN", "program": "our DFT code", "energy_above_hull_meV_per_atom": 38, "magnetic_order": "none"}, "notes_on_the_results": {"notes": ["Aligned by the mean electrostatic potential, HSE06's valence-band top lies 0.77 eV below r²SCAN's, and its conduction-band bottom 0.13 eV above r²SCAN's, whose gap is 2.06 eV with the supercell's settings. Unless it is said below, a deep level stays put while those edges move, so its depth changes by that edge's shift.", "At the level (0/−1) the hole is localised on a single Cu (one with 4 S neighbours). Its energy is taken from the orbital that it empties, in the distorted cell with that orbital filled, since r²SCAN would spread it out, and moves with the valence-band top from r²SCAN to HSE06. It isn't known whether the defect can turn positive, since no starting structure put a second hole into the first one's distortion.", "At a charge of −1, its 4 nearest S (at first 2.34 Å away) move about 0.05 Å outwards. At a charge of 0 the defect has the localised hole. 74% of its orbital is on one Cu. The Cu's 4 bonds to S, of 2.35 Å, change by between −0.01 and +0.02 Å.", "These energies put the crystal 38 meV per atom above its competing phases of other formulas, so it is taken as level with them, which narrows the chemical potentials' range or fixes them.", "At a charge of 0 the defect can capture an electron from the conduction-band bottom, which frees 2.41 eV. The atoms then move, by 1.7 amu^½ Å in mass-weighted distance, and give 0.23 eV to phonons, so the emission peaks at 2.18 eV. Of that relaxation, 0.10 eV is the correction for the cell's size, mostly for the ions' polarisation beyond it. The motion and its forces are only those within the cell. By the forces that set off that motion, the phonons' mean energy is 35 meV, and so the Huang–Rhys factor is 6.6. That makes the band 0.21 eV wide at half its height in the cold, and 0.28 eV at 300 K. The two states' parabolas cross 5.2 eV up, which is the classical barrier to capture without light. Any error in HSE06's gap passes into these energies. Stiff modes rule the phonons' mean energy, so the Huang–Rhys factor is a lower bound. In our tests in GaN, this method's emission peaks were 0.15 to 0.9 eV too low.", "With the Fermi level less than 1.54 eV below the conduction-band bottom its energy is below zero, so it would form until it had pushed the Fermi level back.", "HSE06 often makes so wide a gap too narrow, by a few tenths of an eV or, in the widest, by over 2 eV, so levels may lie further from one edge or both than is given, and one just inside the true gap may be missed. The edges' error also passes into the formation energies of charged states, and of those with a shallow or localised carrier."]}, "run_times": {"this_property": ["Our DFT code, r²SCAN single point (8 atoms, 75 k-points): 9 s on 4 vCPUs (Intel Xeon Platinum 8124M).", "Our DFT code, HSE06 single point with band energies (8 atoms, 75 k-points, bands at 2 k-points): 36 s on 16 vCPUs (AMD EPYC).", "Our DFT code, r²SCAN single point with band energies (8 atoms, 147 k-points, bands at 4 k-points): 6 s on 4 vCPUs (Intel Xeon 6975P-C).", "Our DFT code, r²SCAN DFPT Γ-point phonons, permittivity and Born charges with their ground state (8 atoms, 5×5×5 k-mesh, further k-points of its own for the field's response): 28 s on 16 vCPUs (AMD EPYC).", "pydefect, finite-size charge corrections, 9 runs: 2 to 3 s each on 4 vCPUs (AMD EPYC), summing to 24 s.", "Its runs, timed or not, include those on the perfect crystal, and any on an element, but not those behind its hull of competing phases."]}}